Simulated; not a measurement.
{"formula": "RbSm3F10", "space_group": "Fm-3m", "property": "large polarons", "method": {"name": "r²SCAN, by Fröhlich's model and Feynman's solution of it, from the band masses, the Born charges and the vibrations at Γ", "program": "our DFT code", "known_error": "In our tests on six simple semiconductors and halides, the electrons' coupling lay within 20% of the value that follows from measurements in five (listed by Devreese, arXiv:cond-mat/0004497) and was half of it in CuCl (whose measured phonon we took from memory), and holes, edges of d or f bands and compounds of Pb, Bi or Po weren't tested; none of those tests used our PAW files with 4f in the core."}, "notes": ["With 4f held in the core, the band edges are those of the other electrons, and the real crystal may have a 4f level between them.", "Masses are in electron masses, at the polar phonons' energy from each band edge, and α is the Fröhlich coupling. The model leaves out short-range forces, which can trap a carrier whatever its α.", "The remaining notes are on the crystal's structure and ground state.", "Sm is calculated as trivalent, with its 4f electrons held in the core, so their moment and levels are left out. Its PAW file is pslibrary's, regenerated with an added f projector that was set by agreement with VASP.", "Sm's empty 4f level may really lie below the conduction band, and narrow the gap.", "The gap in r²SCAN is usually too narrow, unless a real 4f level lies inside it."], "caution": "Some of these results are doubtful; see the notes after them.", "values": {"electron_frohlich_coupling": 5.62, "electron_polaron_binding_meV": null, "electron_polaron_mass_m_e": null, "hole_frohlich_coupling": 16.2, "hole_polaron_binding_meV": null, "hole_polaron_mass_m_e": null, "mean_longitudinal_polar_phonon_meV": 45}, "structure": {"cell": {"a": 11.871}, "sites": [["Rb", "8c", 0.25, 0.25, 0.25], ["Sm", "24e", 0.2604, 0, 0], ["F", "32f", 0.3892, 0.3892, 0.3892], ["F", "48h", 0, 0.1659, 0.1659]], "relaxed_in": "r²SCAN", "starting_structure": "a measured one from the Crystallography Open Database"}, "ground_state": {"method": "r²SCAN", "program": "our DFT code", "energy_above_hull_meV_per_atom": 0, "magnetic_order_without_4f_moments": "none"}, "notes_on_the_results": {"notes": ["ε∞ is 2.39 and ε₀ is 8.51, and 1/ε∞ − 1/ε₀, as a mean over directions, is 0.300. The longitudinal polar modes that screen most lie between 21 and 66 meV. One mean stands for them only roughly.", "Electrons, at Γ: the conductivity mass is 1.1, and α uses ⟨√m⟩² = 1.1. Summed over the polar modes, α is 5.62, and with a mean phonon of 45 meV the length √(ħ/2mω) is 8.8 Å. The polaron is bound by 281 meV, and its mass is 5.9. The polaron's binding and mass count as no value, since so strongly coupled a carrier may well trap itself and hop, which a large polaron's model doesn't describe.", "Holes, at Γ: the conductivity mass is 10, and α uses ⟨√m⟩² = 9.1, over 3 bands. Summed over the polar modes, α is 16.16, and with a mean phonon of 45 meV the length √(ħ/2mω) is 3.0 Å. The polaron is bound by 1380 meV, and its mass is 13000. The bands' mixing, which is left out, would make the polaron heavier. By direction and band, the masses run from about 4.9 to 28 or more, so one mass stands for them only roughly. The polaron's binding and mass count as no value, since so strongly coupled a carrier may well trap itself and hop, which a large polaron's model doesn't describe."]}, "run_times": {"this_property": ["Our DFT code, r²SCAN DFPT Γ-point phonons, permittivity and Born charges with their ground state (28 atoms, 3×3×3 k-mesh): 3.0 min on 16 vCPUs (AMD EPYC).", "Our DFT code, r²SCAN single point with band energies (28 atoms, 3×3×3 k-mesh, bands at 49 k-points): 11 s on 16 vCPUs (AMD EPYC).", "Together these used 51 vCPU-minutes."]}}